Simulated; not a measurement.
{"film": "amorphous In–Ga–Zn oxide (In:Ga:Zn = 2:1:3)", "defect": "an oxygen vacancy", "method": "Plane-wave PAW DFT in VASP 6.6.1, with the potentials In_d, Ga_d_GW, Zn, O and H, at 450 eV, in a periodic amorphous cell of about 72 metal atoms, made self-consistent at the one k-point (¼, ¼, ¼). Each run begins with a rough one in PBEsol, which in a charged cell gives a BRMIX warning, as it starts from neutral atoms. Every run is a single point at a structure that r²SCAN relaxed in our DFT code, in a cell that a learned potential had quenched. A defect's structure is a minimum from a search about one site. It needn't be the lowest there, nor its charge the stable one. The cell has one defect for about 100 O, and a uniform background cancels any charge. Its O are matched to the perfect film's by the least movement, which also names any vacant site, and a distance from the defect is from the nearest of that site and its H. The O K edge is the absorption of X-rays by one O's 1s electron, in the dipole approximation, as the mean of three polarisations. The cell is made self-consistent, without spin, with a whole 1s electron or half of one taken from that O and from the cell, in the meta-GGA r²SCAN or LAK. With that density held, the empty levels are found at four special k-points. A line's energy is its level, plus the cost in total energy of the whole hole in the same functional, plus one constant for each method, which puts crystalline ZnO's highest peak at 537.6 eV, the median of seven published spectra, which span 1.1 eV. Lines are Gaussians, 1 eV wide at half height, and there are no vibrations or excitations of a second electron. Everything is for 528 to 548 eV. The edge is where the cross-section first reaches 0.25 Mb, the mean energy is weighted by it, and a peak is a maximum that stands out by 3% of the highest. An initial-state shift is the depth of r²SCAN's 1s level with no hole, less the mean in the perfect cell. For that, the levels of the half of the atoms that lie furthest from the defect are aligned with the perfect cell's. The O is the hydroxyl's, or at a vacancy the one within 4 Å whose level the vacancy changes most, up or down. It's compared with the O at the same site of the perfect film. A film's spectrum would be the mean over all its O. In, Ga and Zn count as bonded to O within 2.65, 2.35 and 2.5 Å, and to H within 2.45, 2.2 and 2.25, and H to O within 1.3.", "film's_making": "The film is modelled by 7 cubic, periodic and stoichiometric cells of 162 atoms, with no surface and no hydrogen of their own. A learned potential cooled each from a melt, at 10 K/ps from 1,900 to 700 K, at no pressure. 3 more of this film's cells were dropped for beginning to crystallise. r²SCAN relaxed the cells to zero pressure, though a cube keeps a shear stress of about 1 GPa, and aged them: it put a vacancy (neutral, and +2) or a proton at each O, or a hydride beside each metal atom, relaxed, undid that and relaxed again, and kept any form that was over 0.04 eV lower with no O–O or metal–metal bond. A wider search can still find lower ones. A sputtered or ALD film isn't made so, and its structure may differ.", "known_errors": "At three sites in r²SCAN with a whole hole, a 3×3×3 mesh in place of the four k-points changed the cross-section by 1% on average, and moved the edge and peaks by at most 0.1 eV, though a faint peak can come or go. No larger cell was tried, and no second code has repeated a spectrum.", "lab_check": "Six measured peaks of crystalline β-Ga₂O₃, In₂O₃ and Mg(OH)₂ were compared with our nearest ones. On the scale that we had fixed beforehand, from the highest peaks of ZnO and MgO, r²SCAN's with a whole hole were 1.0 eV off on average, or 30% of the peaks' spacing, which misses our bar of 15%. That matched different peaks of MgO, so after seeing the spectra we set the scale here on ZnO alone. On it the miss is 0.5 eV (15%) with a whole hole in either functional, which is no fresh test. Half a hole does as well on the oxides, but gives no separate first peak in the hydroxide. The heights weren't checked, and we found no measured spectrum of a film like these or of a defect.", "series": "O K edges: oxygen vacancies in amorphous In–Ga–Zn oxide (In:Ga:Zn = 2:1:3)", "cell": {"name": "cell 1, site 143", "atoms_with_no_defect": "In24 Ga12 Zn36 O90", "side_Å": 12.56, "film's_density_g/cm³": 6.06}, "charge": "0", "metals_about_the_vacant_site_in_the_perfect_film": "InZn2", "atoms_within_4_Å_of_the_defect_or_described_below,_by_their_numbers_in_this_cell,_xyz_in_Å": "the vacant site: 0.00 0.00 0.00; In 17: -0.24 0.51 -1.09; Zn 37: 2.02 -0.76 -0.67; Zn 50: 0.36 -2.25 0.70; O 72: -1.32 -1.01 -2.11; O 122: -1.44 2.23 -0.55; O 159: 0.43 -1.35 2.39; In 22: -1.55 2.03 1.52; Zn 70: 1.06 0.50 2.88; O 160: 0.73 1.63 -2.61; O 75: 0.69 2.26 2.16; O 126: -1.64 -2.57 1.03; O 114: -1.39 0.58 2.94; O 99: 0.44 -3.16 -0.96; O 85: 2.54 -2.24 0.48; In 0: -2.64 -2.22 -0.86; Zn 64: 2.15 2.71 0.98; In 11: -2.02 -1.37 2.67; O 113: -3.62 -0.33 -0.48; Zn 46: -0.11 -2.54 -2.69; O 103: 2.99 0.23 2.37; O 83: 3.45 -0.46 -1.91", "about_this_form": ["The film doesn't go back once this defect is undone, so its changes include a lasting rearrangement."], "O": "atom 113", "is": "the most changed O within 4 Å", "neighbours_(and_how_many_O_each_metal_has)": "Ga at 1.79 Å (4 O), In at 2.15 Å (6 O), In at 2.16 Å (6 O)", "from_the_defect_Å": 3.67, "in_the_perfect_film": "Ga at 1.85 Å (4 O), In at 2.19 Å (6 O), In at 2.24 Å (6 O), In at 2.39 Å (6 O)", "moved_from_there_Å": 0.3, "initial-state_shift_in_r²SCAN_eV": -0.13, "of_which_the_change_from_the_perfect_film_eV": -0.61, "absorption_in_the_perfect_film": {"cross-section_in_Mb_at_every_0.5_eV_from_528_eV": {"r²SCAN, whole hole": "0.00 0.00 0.00 0.00 0.00 0.00 0.02 0.07 0.17 0.37 0.70 1.08 1.23 1.06 0.78 0.72 0.77 0.76 0.79 0.88 0.84 0.74 0.67 0.63 0.59 0.59 0.54 0.44 0.33 0.28 0.26 0.26 0.27 0.27 0.25 0.26 0.27 0.26 0.28 0.32 0.36", "r²SCAN, half a hole": "0.00 0.00 0.00 0.00 0.00 0.01 0.05 0.11 0.20 0.36 0.60 0.97 1.26 1.10 0.89 0.87 0.83 0.83 0.96 1.09 1.04 0.95 0.87 0.78 0.81 0.84 0.74 0.55 0.42 0.37 0.34 0.33 0.33 0.32 0.32 0.31 0.30 0.30 0.32 0.36 0.38", "LAK, whole hole": "0.00 0.00 0.00 0.00 0.00 0.00 0.02 0.07 0.18 0.37 0.70 1.05 1.20 1.04 0.78 0.72 0.76 0.75 0.76 0.83 0.79 0.69 0.64 0.60 0.56 0.57 0.54 0.45 0.33 0.27 0.26 0.25 0.26 0.26 0.24 0.26 0.26 0.26 0.28 0.32 0.36"}, "peaks_in_eV_(and_Mb)": {"r²SCAN, whole hole": "534.0 (1.23), 537.6 (0.89)", "r²SCAN, half a hole": "534.0 (1.27), 537.6 (1.09), 540.4 (0.84)", "LAK, whole hole": "534.0 (1.20), 537.6 (0.84)"}, "edge_eV": {"r²SCAN, whole hole": 532.24, "r²SCAN, half a hole": 532.17, "LAK, whole hole": 532.23}, "mean_energy_eV": {"r²SCAN, whole hole": 538.18, "r²SCAN, half a hole": 538.44, "LAK, whole hole": 538.18}}, "absorption_with_the_defect": {"cross-section_in_Mb_at_every_0.5_eV_from_528_eV": {"r²SCAN, whole hole": "0.00 0.00 0.00 0.00 0.00 0.01 0.06 0.14 0.28 0.47 0.72 0.90 0.98 0.91 0.84 0.81 0.72 0.67 0.73 0.77 0.75 0.75 0.80 0.79 0.66 0.57 0.50 0.42 0.36 0.33 0.30 0.26 0.24 0.24 0.25 0.26 0.26 0.26 0.26 0.28 0.32", "r²SCAN, half a hole": "0.00 0.00 0.00 0.00 0.01 0.04 0.11 0.19 0.28 0.42 0.59 0.76 0.91 1.01 1.02 0.89 0.74 0.74 0.87 0.91 0.89 0.97 1.04 1.00 0.92 0.82 0.66 0.56 0.49 0.43 0.37 0.32 0.30 0.30 0.31 0.30 0.28 0.28 0.30 0.33 0.33", "LAK, whole hole": "0.00 0.00 0.00 0.00 0.00 0.02 0.06 0.15 0.29 0.49 0.71 0.86 0.93 0.88 0.85 0.83 0.72 0.67 0.72 0.74 0.71 0.71 0.75 0.75 0.65 0.56 0.50 0.41 0.35 0.31 0.29 0.25 0.23 0.23 0.25 0.26 0.26 0.25 0.26 0.28 0.32"}, "peaks_in_eV_(and_Mb)": {"r²SCAN, whole hole": "534.0 (0.98), 537.5 (0.77), 539.2 (0.81)", "r²SCAN, half a hole": "534.8 (1.04), 539.0 (1.04)", "LAK, whole hole": "534.0 (0.93), 537.4 (0.74), 539.2 (0.77)"}, "edge_eV": {"r²SCAN, whole hole": 531.9, "r²SCAN, half a hole": 531.86, "LAK, whole hole": 531.86}, "mean_energy_eV": {"r²SCAN, whole hole": 538.17, "r²SCAN, half a hole": 538.47, "LAK, whole hole": 538.15}}, "change_from_the_perfect_film_eV": {"edge": {"r²SCAN, whole hole": -0.34, "r²SCAN, half a hole": -0.31, "LAK, whole hole": -0.37}, "mean energy": {"r²SCAN, whole hole": -0.01, "r²SCAN, half a hole": 0.03, "LAK, whole hole": -0.02}}, "run_times": ["r²SCAN ground state, with core levels and field gradients, in VASP, 2 runs (161 to 162 atoms): 613 to 709 s each on 16 vCPUs (AMD EPYC, Intel Xeon).", "r²SCAN single point with a core hole, and its absorption at that density, in VASP, 2 runs (161 to 162 atoms): 1,723 to 2,165 s each on 16 vCPUs (AMD EPYC).", "r²SCAN single point with half a core hole, and its absorption at that density, in VASP, 2 runs (161 to 162 atoms): 2,019 to 2,503 s each on 16 vCPUs (AMD EPYC, Intel Xeon).", "LAK single point with a core hole, and its absorption at that density, in VASP, 2 runs (161 to 162 atoms): 1,706 to 2,290 s each on 16 vCPUs (AMD EPYC, Intel Xeon).", "LAK ground state, with core levels and field gradients, in VASP, 2 runs (161 to 162 atoms): 606 to 691 s each on 16 vCPUs (AMD EPYC, Intel Xeon)."]}